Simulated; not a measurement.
{"property": "capture of carriers at a defect's level", "host": "zinc-blende GaP", "formula": "GaP", "space_group": "F-43m", "defect": "Rh on a site of Ga", "symbol": "Rh_Ga", "level": "(0/-1)", "series": ["Capture at the levels of Rh_Ga in zinc-blende GaP", "Capture at the (0/-1) level of Rh_Ga in zinc-blende GaP, alone and with a neighbouring defect", "Capture at the (0/-1) level of defects on a site of Ga in zinc-blende GaP", "Capture at the (0/-1) level of Rh on a cation's site, in several hosts"], "method": "Every value is calculated by DFT, and not measured, in our plane-wave PAW DFT code. Each is under its method's name: the screened hybrid HSE06; DD-r²SCAN, which is r²SCAN with a share of 1/ε∞ = 0.107 of unscreened exact exchange; the middle-range hybrid HISS; or plain r²SCAN, whose gap is too narrow. The cell has 216 sites, on r²SCAN's lattice, with one mean-value k-point and smooth cutoffs centred on 360 eV (HSE06 and HISS) and 450 eV (DD-r²SCAN and r²SCAN). Each charge's start came from a search of many sites, shapes and spins in r²SCAN and HSE06. HSE06 relaxed those starts. To find two states that a downhill path joins, one charge's structure is then given the other charge and relaxed. Each method relaxed both states at those spins, and followed each along the line through the minima, with closed shells kept unpolarised. Lower electronic states were searched for at both minima's structures, and not at the other points. The points take a looser SCF tolerance than the default, which moved a test's energy by under 0.2 meV. Where the carrier leaves its orbital on the defect, the difference of the two curves is extended as a straight line. Levels have Kumagai and Oba's correction (Phys. Rev. B 89, 195205), and count from that method's own band edges. The ions beyond the cell are added, as a second vibration that a point charge displaces, to the relaxation energies, Huang–Rhys factors, light, barriers and cross-sections. Cross-sections follow Alkauskas, Yan and Van de Walle (Phys. Rev. B 90, 075202), on each method's anharmonic curves. All take HSE06's electron–phonon coupling with the bands within 26 meV of the edge, uncorrected for the cell's charge, and a point charge's Sommerfeld factor at HSE06's harmonic mean mass. That analysis is by our own code. There is no spin–orbit coupling, dispersion term, vibrational entropy or narrowing of the gap by vibrations.", "lab_check": {"result": "This kind missed most of the marks that were set before it was compared with measurements. Only its levels passed. The figures are HSE06's, mostly for Si, Ge and GaN, and no gate oxide or silicon nitride was checked.", "levels": "Passed in HSE06 and DD-r²SCAN, and missed in the other two. 55 of 57 were found, and missed by 0.13 eV on average (10% of the gap), and by up to 0.67. DD-r²SCAN's missed by 0.13, HISS's by 0.18 and r²SCAN's by 0.28. Differences within a host missed by 0.14 eV, which is 90% of their mean size, though those over 0.2 eV had the right sign in 93% of pairs. The only three in oxides (Ga₂O₃ and ZnO) were all about 0.4 eV too shallow (34 to 71% of their depth). HSE06's gaps of GaN and AlN are 8% too narrow, and the other hybrids' 5 to 16% too wide. Oxides' gaps may be further off.", "relaxation_energies": "Missed. 20 were too large by 0.17 eV on average (53% of the measured mean), as an offset and not a factor, and the other hybrids' were larger still. In GaN about 0.07 eV of that comes from how the measured ones are defined. Changes within a host were good to 28%, and those over 0.1 eV had the right sign in 96% of pairs. Ten phonon energies were 37% too low, largely as they leave out the ions beyond the cell.", "light": "Missed. All 16 energies were too low, by 0.45 eV on average (17%; DD-r²SCAN's missed by 12% and HISS's by 11%) and by up to 1.3 in ZnO, though changes over 0.2 eV within a host all had the right sign. Ten widths in GaN were within 11% on average, but their order was unreliable.", "cross_sections": "Missed badly. 30 of 44 got a value. The 16 that release under three times their relaxation energy were off by a median factor of 10, and by up to 10⁵. The other 14 were off by a median factor of about 6,000, and by up to 10¹⁰ or more, nearly all too low, as were all 7 at attractive centres.", "barriers": "Missed. The cross-sections' own had a value for only 11, which missed by 0.02 eV on average, or as much as their size. Of the 16 classical barriers on the curves, 8 were under 0.1 eV, and the rest were 0.12 to 2.3 eV. So a high barrier or a small cross-section here doesn't show that the real capture is slow."}, "known_error": "A random sample, of 69 levels of 25 defects, was repeated in HSE06 in a cell about twice as large, at one k-point. In gaps over 2 eV the levels moved by 0.3% of the gap on average, the relaxation energies by 1.5% of their mean and the barriers by 5% of theirs. In narrower gaps those were 1.3%, 7% and 27%, the last mostly in a few cases. Cross-sections typically moved under twofold, but at worst by over 10⁵ (in Ge). By the later, fuller set of those repeats, about one in nine distances between the minima, and one in seven Huang–Rhys factors, moved by 10% or more. Searching 26 crossings in all coordinates changed their barriers by about 20% of their mean, and lowered 5 by over 0.1 eV. In a small cell, VASP's HSE06 repeated 172 sums of the two relaxation energies to 0.3% of their mean in the wider gaps, and to 0.5% in the narrower. In one more it ended in another electronic state, and was 55% higher. A barrier that rests on an extended curve is rough. Searching 47 defects again, with three times the random moves, found a state that was over 0.1 eV lower at 5 of their 154 stable charges (3%), all in oxides.", "definitions": "Q is the mass-weighted distance along the straight line from the higher charge's minimum (x = 0) to the lower's (x = 1). A charge's relaxation energy is its energy at the other's structure above its own minimum. Its phonon energy is from the cell's curvature along Q about that minimum, and its Huang–Rhys factor counts the phonons in its relaxation. A barrier on the curves is the least classical energy at which the two states meet, with the carrier at its band's edge. Tunnelling or a crossing off the line can make a real activation energy far lower, and a repulsive centre's field adds to it. Marcus's is (released − λ)²/4λ, for the mean relaxation energy λ, where the two are within twofold. A capture is inverted if it releases more than the final charge's relaxation energy. Light's energies are vertical ones, between the level and that band's edge. They're given where they lie in the gap and both charges keep the carrier on the defect, and don't show that it glows. A width is at half height, for a Gaussian. It takes one vibration along the line for all those in the cell, and so is narrower than they would give wherever soft and stiff ones both take part. A cross-section is for direct capture by many phonons alone, into one final structure, and is the coefficient over √(3kT/m), with the density-of-states mass. It leaves out capture through excited or hydrogen-like states, other vibrations, Auger capture and light, so a real one can be far larger. The carrier is taken to be in its band, though many oxides trap holes by themselves. A host's atom between the sites, with an empty site beside it, has sometimes just swung aside by about 1 Å, with its bonds whole. A small v is a vacancy.", "notes_with_values_in_HSE06_unless_they_name_another_method": ["Some of these results are doubtful; see the notes after them."], "band_gap_eV": {"HSE06": 2.26, "DD-r²SCAN": 2.35, "HISS": 2.54, "r²SCAN": 1.85}, "level_above_valence_band_eV": {"HSE06": 0.93, "DD-r²SCAN": 0.95, "HISS": 0.95, "r²SCAN": 0.78}, "distance_between_the_minima_u½Å": {"HSE06": 1.96, "DD-r²SCAN": 1.82, "HISS": 1.94, "r²SCAN": 1.74}, "longest_move_of_an_atom_Å": {"HSE06": 0.12, "DD-r²SCAN": 0.11, "HISS": 0.13, "r²SCAN": 0.1}, "part_of_each_relaxation_energy_from_ions_beyond_the_cell_eV": 0.02, "states": [{"charge": 0, "net_spin_μB": 2, "relaxation_energy_eV": {"HSE06": 0.18, "DD-r²SCAN": 0.17, "HISS": 0.21, "r²SCAN": 0.14}, "phonon_energy_meV": {"HSE06": 18, "DD-r²SCAN": 19, "HISS": 20, "r²SCAN": 18}, "Huang_Rhys_factor": {"HSE06": 8.9, "DD-r²SCAN": 8.0, "HISS": 9.6, "r²SCAN": 7.0}}, {"charge": -1, "net_spin_μB": 3, "relaxation_energy_eV": {"HSE06": 0.19, "DD-r²SCAN": 0.18, "HISS": 0.22, "r²SCAN": 0.15}, "phonon_energy_meV": {"HSE06": 19, "DD-r²SCAN": 20, "HISS": 21, "r²SCAN": 19}, "Huang_Rhys_factor": {"HSE06": 9.1, "DD-r²SCAN": 8.2, "HISS": 9.8, "r²SCAN": 7.2}}], "electron_capture": {"reaction": "Rh_Ga(0) + e⁻ → Rh_Ga(-1)", "centre": "neutral", "energy_released_eV": {"HSE06": 1.33, "DD-r²SCAN": 1.4, "HISS": 1.6, "r²SCAN": 1.07}, "barrier_rests_on_an_extended_curve_in": "HSE06 and DD-r²SCAN", "Marcus's_barrier_eV": {"HSE06": 1.79, "DD-r²SCAN": 2.19, "HISS": 2.21, "r²SCAN": 1.45}, "emitted_light_eV": {"HSE06": 1.14, "DD-r²SCAN": 1.23, "HISS": 1.37, "r²SCAN": 0.92}, "its_width_at_0_K_eV": {"HSE06": 0.16, "DD-r²SCAN": 0.15, "HISS": 0.17, "r²SCAN": 0.14}, "absorbed_light_that_frees_the_carrier_eV": {"HSE06": 1.51, "DD-r²SCAN": 1.57, "HISS": 1.81, "r²SCAN": 1.21}, "doubts_on_the_cross_section": "In HSE06 the capture releases over three times its relaxation energy, where one vibration gives far too little, and other routes usually take over.", "direct_multiphonon_cross_section_at_300_K_cm²": {"HSE06": "under 1e-24", "DD-r²SCAN": "under 1e-24", "HISS": "under 1e-24", "r²SCAN": "under 1e-24"}, "in_HSE06": {"coupling_eV_per_u½Å": 0.0064, "coupling_taken_at": "Rh_Ga(-1)", "Sommerfeld_factor_at_300_K": 1.0}}, "hole_capture": {"reaction": "Rh_Ga(-1) + h⁺ → Rh_Ga(0)", "centre": "attractive", "energy_released_eV": {"HSE06": 0.93, "DD-r²SCAN": 0.95, "HISS": 0.95, "r²SCAN": 0.78}, "barrier_rests_on_an_extended_curve_in": "HSE06, DD-r²SCAN, HISS and r²SCAN", "Marcus's_barrier_eV": {"HSE06": 0.74, "DD-r²SCAN": 0.88, "HISS": 0.62, "r²SCAN": 0.67}, "emitted_light_eV": {"HSE06": 0.75, "DD-r²SCAN": 0.78, "HISS": 0.74, "r²SCAN": 0.63}, "its_width_at_0_K_eV": {"HSE06": 0.15, "DD-r²SCAN": 0.14, "HISS": 0.16, "r²SCAN": 0.13}, "absorbed_light_that_frees_the_carrier_eV": {"HSE06": 1.11, "DD-r²SCAN": 1.13, "HISS": 1.17, "r²SCAN": 0.93}, "doubts_on_the_cross_section": "In HSE06 the capture releases over three times its relaxation energy, where one vibration gives far too little, and other routes usually take over. An attractive centre often captures much faster through its hydrogen-like states.", "direct_multiphonon_cross_section_at_300_K_cm²": {"HSE06": 2.2e-22, "DD-r²SCAN": 1.5e-23, "HISS": 3.2e-21, "r²SCAN": 2.8e-21}, "its_range_among_the_hybrids_in_decades": 2.3, "in_HSE06": {"coupling_eV_per_u½Å": 0.016, "coupling_taken_at": "Rh_Ga(0)", "Sommerfeld_factor_at_300_K": 6.8, "coefficient_at_300_K_cm³_per_s": 3.1e-15, "cross_section_cm²": {"150 K": 1.2e-24, "450 K": 1.1e-20}, "its_activation_energy_near_300_K_eV": 0.24}}, "agreement_between_methods": {"the_level_lies": {"in the gap's lower half": "HSE06, DD-r²SCAN, HISS and r²SCAN"}, "the_lower_barrier_on_the_curves_is": {"the hole's": "HSE06, DD-r²SCAN, HISS and r²SCAN"}, "the_electron's_capture_is": {"inverted": "HSE06, DD-r²SCAN, HISS and r²SCAN"}, "the_hole's_capture_is": {"inverted": "HSE06, DD-r²SCAN, HISS and r²SCAN"}, "range_of_λ_among_the_hybrids_as_percent_of_its_mean": 23}, "atoms_in_HSE06": {"orbital_that_takes_the_carrier": "By Löwdin's projections at x = 0.5 and one k-point, which can make like atoms differ, it has 30% on Rh1 (mostly d), 25% on P1 (mostly p), 6% on P2 (mostly p) and 6% on P3 (mostly p), and 6% on the half of the atoms that is furthest from the defect.", "bonds_and_near_distances_that_change_most_Å_from_0_to_-1": ["P1–Rh1 2.270 → 2.324", "Ga4–P1 2.394 → 2.342", "Ga3–P1 2.394 → 2.342", "Ga2–P3 2.392 → 2.342", "Ga1–P2 2.392 → 2.342", "P1–Ga5 2.377 → 2.342"], "columns": "atom | place at x = 0, in Å from the defect's middle | move to x = 1, in Å | moments at x = 0 and 1, in μB | Bader charges likewise", "nearest_atoms": ["Rh1 | 0.00 0.00 0.00 | -0.04 -0.03 0.03 | 0.87 1.44 | -0.02 0.03", "P1 | -1.29 -1.32 1.32 | -0.10 -0.05 0.05 | 0.05 0.19 | -0.61 -0.78", "P4 | -1.41 1.31 -1.31 | 0.03 0.00 0.00 | 0.19 0.19 | -0.77 -0.78", "Ga1 | 2.64 -0.04 -2.67 | 0.03 -0.01 -0.01 | 0.01 0.03 | 0.95 0.96", "Ga2 | 2.64 2.67 0.04 | 0.03 0.01 0.01 | 0.01 0.03 | 0.95 0.96", "Ga3 | -2.72 0.00 2.72 | -0.03 -0.05 0.02 | 0.01 0.03 | 0.95 0.96", "Ga4 | -2.72 -2.72 0.00 | -0.03 -0.02 0.05 | 0.01 0.03 | 0.95 0.96", "Ga5 | -0.01 -2.74 2.74 | -0.05 0.00 0.00 | 0.02 0.03 | 0.95 0.96"]}, "curves_in_HSE06": {"columns": "x | Q in u½Å | the cell's energy in eV above its own minimum, of Rh_Ga(0) | of Rh_Ga(-1). Brackets mark a point that the curve leaves out, as one charge's electrons are changing their state there or before it, and a dash one that wasn't obtained.", "points": ["-4.11 | -8.06 | 2.590 | (3.856)", "-3.00 | -5.87 | 1.395 | 2.458", "-1.96 | -3.83 | 0.598 | 1.386", "-0.94 | -1.85 | 0.140 | 0.614", "0.00 | 0.00 | 0.000 | 0.166", "0.25 | 0.49 | 0.010 | 0.093", "0.50 | 0.98 | 0.039 | 0.042", "0.75 | 1.47 | 0.088 | 0.010", "1.00 | 1.96 | 0.156 | 0.000", "1.91 | 3.75 | (0.358) | 0.142", "2.87 | 5.63 | – | 0.603", "3.84 | 7.53 | – | 1.402", "4.86 | 9.53 | – | 2.601"]}, "host_crystal": {"primitive_cell_Å": ["2.7260 -2.7260 0.0000", "-2.7260 0.0000 -2.7260", "2.7260 2.7260 0.0000"], "supercell_matrix": [[-3, -6, -3], [-3, 0, 3], [-3, 0, -3]], "nearest_image_Å": 16.4, "means_over_directions_in_r²SCAN": {"optical_permittivity": 9.38, "static_permittivity": 11.4, "mean_longitudinal_optical_phonon_meV": 49}, "masses_of_one_band_and_valley_in_HSE06": {"electron": {"density_of_states": 0.38, "harmonic_mean": 0.3}, "hole": {"density_of_states": 0.66, "harmonic_mean": 0.23}}}, "notes_on_the_results": {"notes_with_values_in_HSE06_unless_they_name_another_method": ["This Rh_Ga(0) lies 0.04 eV above the lowest that was found at that charge, which has a net spin of 0 μB against this one's 2. The level between the two charges' lowest states is at 0.96 eV from the valence band's edge.", "When the lowest Rh_Ga(0) was given an electron, it relaxed to a state 0.14 eV above the lowest Rh_Ga(-1), which has a net spin of 3 μB against this one's 1.", "One carrier changes the net spin by only 1 μB, so no single capture joins the two charges' lowest states.", "In this host bonds that should be equal can come out slightly unequal. "]}, "run_times": ["HSE06 relaxation and search for lower electronic states in our DFT code, 4 runs (216 atoms): 37 to 81 s each on one H100.", "HSE06 in our DFT code: both charges' relaxations, the points of both curves, and the searches for lower electronic states (216 atoms): 469 s on one H100.", "HSE06 relaxation of the perfect supercell, and band edges in the primitive cell, in our DFT code (216 atoms): 11 s on one H200.", "HSE06 electron–phonon couplings with the band edges in our DFT code (216 atoms): 416 s on one H100.", "DD-r²SCAN in our DFT code: both charges' relaxations, the points of both curves, and the searches for lower electronic states (216 atoms): 630 s on one H100.", "DD-r²SCAN relaxation of the perfect supercell, and band edges in the primitive cell, in our DFT code (216 atoms): 14 s on one H200.", "HISS in our DFT code: both charges' relaxations, the points of both curves, and the searches for lower electronic states (216 atoms): 611 s on one H100.", "HISS relaxation of the perfect supercell, and band edges in the primitive cell, in our DFT code (216 atoms): 25 s on one H200.", "r²SCAN in our DFT code: both charges' relaxations, the points of both curves, and the searches for lower electronic states (216 atoms): 3,426 s on 32 vCPUs (AMD EPYC 9755).", "r²SCAN relaxation of the perfect supercell, and band edges in the primitive cell, in our DFT code (216 atoms): 47 s on 32 vCPUs (Intel Xeon)."]}